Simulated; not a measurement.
{"formula": "C23H30O9", "space_group": "P1", "property": "effective masses", "method": {"name": "r²SCAN+rVV10 without spin–orbit coupling or phonons, as the bare bands' conductivity masses, averaged over each edge's carriers at 300 K", "program": "The DFT code and BoltzTraP2 26.3.1"}, "notes": ["A carrier's mass is the harmonic mean over directions.", "The distance to the next band is the least at one k-point, among the states within 0.1 eV of the edge.", "A density-of-states mass gives the effective density of states at 300 K, and can lie under the conductivity mass where a band isn't parabolic.", "Values are capped at 50 mₑ. A heavier mass is only rough, and the interpolation's noise can make it far too light.", "Coordinates of k are in the reciprocal axes of the conventional cell.", "The remaining notes are on the crystal's structure and ground state.", "In a crystal of molecules, the gap in r²SCAN+rVV10 was typically 35 to 45% narrower than by G₀W₀ in our tests."], "caution": "The crystal's structure or ground state is in some doubt; see the notes after the results.", "values": {"electron_mass_mₑ": 48, "electron_masses_by_direction_mₑ": {"along a": 19, "at 22° from b": "over 50", "at 10° from the normal to the ab plane": "over 50"}, "electron_density_of_states_mass_mₑ": 15, "effective_density_of_conduction_states_at_300_K_per_cm3": 1.5e+21, "conduction_bottom_at": "zone-boundary point k = (0.5, 0.5, 0)", "distance_to_the_next_conduction_band_eV": 0.63, "hole_mass_mₑ": 27, "hole_masses_by_direction_mₑ": {"at 19° from [1−1−1]": 14, "at 20° from the normal to the ac plane": 36, "at 11° from [101]": "over 50"}, "hole_density_of_states_mass_mₑ": 13, "effective_density_of_valence_states_at_300_K_per_cm3": 1.2e+21, "valence_top_at": "Γ", "distance_to_the_next_valence_band_eV": 0.03}, "structure": {"cell": {"a": 8.073, "b": 8.246, "c": 9.524, "alpha": 68.88, "beta": 76, "gamma": 69.11}, "sites": [["C", "1a", 0, 0, 0], ["C", "1a", -0.0357, 0.8465, 0.7129], ["C", "1a", 0.0025, 0.3354, 0.1699], ["C", "1a", 0.124, 0.6295, 0.3057], ["C", "1a", 0.1614, 0.7598, 0.7056], ["C", "1a", 0.1994, 0.2695, 0.1235], ["C", "1a", 0.2411, 0.5919, 0.6939], ["C", "1a", 0.2495, 0.4762, 0.406], ["C", "1a", 0.4335, 0.502, 0.6712], ["C", "1a", 0.4962, 0.824, 0.9388], ["C", "1a", 0.4845, 0.4132, 0.547], ["C", "1a", 0.5116, 1.0127, 0.8728], ["C", "1a", 0.5059, 0.5613, 0.8848], ["C", "1a", 0.5181, 0.9383, 0.3994], ["C", "1a", 0.555, 0.4908, 0.7519], ["C", "1a", 0.6028, 0.0867, 0.3177], ["C", "1a", 0.6772, 0.3778, 0.478], ["C", "1a", 0.7271, 0.2899, 0.3517], ["C", "1a", 0.7509, 0.4039, 0.716], ["C", "1a", 0.809, 0.3695, 0.5642], ["C", "1a", 0.909, 0.5162, 0.0682], ["C", "1a", 0.9214, 0.2375, 0.2937], ["C", "1a", 0.9666, 0.1735, 0.8718], ["H", "1a", 0.0014, 0.1076, 0.3609], ["H", "1a", -0.0186, 0.6138, 0.0486], ["H", "1a", 0.0478, 1.0217, 0.0875], ["H", "1a", 0.1069, 0.8949, 0.9594], ["H", "1a", 0.0192, 0.5845, 0.2927], ["H", "1a", 0.0658, 0.741, 0.356], ["H", "1a", 0.1575, 0.5163, 0.6885], ["H", "1a", 0.2005, 0.6808, 0.1973], ["H", "1a", 0.2276, 0.2878, 0.0015], ["H", "1a", 0.2428, 0.8414, 0.7039], ["H", "1a", 0.2584, 0.1268, 0.184], ["H", "1a", 0.2683, 0.3487, 0.1458], ["H", "1a", 0.3662, 0.5757, 0.9326], ["H", "1a", 0.3786, 0.1044, 0.8465], ["H", "1a", 0.3798, 1.0037, 0.4395], ["H", "1a", 0.4501, 0.2855, 0.5893], ["H", "1a", 0.5506, 0.0505, 0.9556], ["H", "1a", 0.5187, 0.8666, 0.3231], ["H", "1a", 0.5896, 0.4725, 0.9741], ["H", "1a", 0.6041, 1.0272, 0.7681], ["H", "1a", 0.5828, 0.8434, 0.4981], ["H", "1a", 0.6486, 0.3849, 0.2604], ["H", "1a", 0.8265, 0.4877, 0.7223], ["H", "1a", 0.7709, 0.5736, 0.1122], ["H", "1a", 0.9141, 0.5045, -0.0439], ["H", "1a", 0.8803, 0.957, 0.0476], ["H", "1a", 0.8972, 0.7609, 0.6982], ["H", "1a", 0.9312, 0.978, 0.6248], ["H", "1a", 0.9051, 0.8743, 0.821], ["H", "1a", 0.9483, 0.2918, 0.5435], ["O", "1a", 0.0758, 0.255, 0.8076], ["O", "1a", 0.2414, 0.3218, 0.463], ["O", "1a", 0.3765, 0.5336, 0.4273], ["O", "1a", 0.4498, 0.7534, 0.0714], ["O", "1a", 0.5337, 0.7404, 0.8317], ["O", "1a", 0.6127, 0.1648, 0.1827], ["O", "1a", 0.6646, 0.1303, 0.4155], ["O", "1a", 0.7481, 0.5269, 0.4398], ["O", "1a", 0.8001, 0.2305, 0.8348]], "relaxed_in": "r²SCAN+rVV10", "starting_structure": "a measured one from the Crystallography Open Database"}, "ground_state": {"method": "r²SCAN+rVV10", "program": "dft", "energy_above_hull_meV_per_atom": 208, "magnetic_order": "none"}, "notes_on_the_results": {"notes": ["Electrons, whose edge lies at the zone-boundary point k = (0.5, 0.5, 0): 18.8 mₑ along a, 160 at 22° from b and 340 at 10° from the normal to the ab plane, with a harmonic mean of 48.0. Their density-of-states mass, with all bands and valleys, is 15.4 mₑ. At the edge's own wavevector, the next band lies 0.81 eV higher. Among the states within 0.1 eV of the edge, that vertical distance falls to about 0.63 eV.", "Holes, whose edge lies at Γ: 13.6 mₑ at 19° from [1−1−1], 35.7 at 20° from the normal to the ac plane and 100 at 11° from [101], with a harmonic mean of 26.9. Their density-of-states mass, with all bands and valleys, is 12.9 mₑ. At the edge's own wavevector, the next band lies 0.17 eV lower. Among the states within 0.1 eV of the edge, that vertical distance falls to about 0.03 eV.", "The remaining notes are on the crystal's structure and ground state.", "The crystal's relaxation moved far from the starting structure.", "Its volume ends 12% smaller and its cell's c ends 7% shorter than in the measured structure from which it began. The calculation leaves out thermal and zero-point expansion."], "on_the_method": {"known_error": "We have no test on crystals of molecules or on bands as narrow as its electrons' and holes', whose masses depend strongly on the functional, and whose real carriers often hop as small polarons."}}, "run_times": {"this_property": ["r²SCAN+rVV10 single point with band energies, 4 runs (62 atoms, 3×3×3 k-mesh): from 22 s (bands at 51 k-points) to 2.3 min (bands at 320 k-points) on 16 vCPUs (AMD EPYC), summing to 4.2 min.", "BoltzTraP2, band interpolation and Boltzmann transport (62 atoms, 3 bands, 98 irreducible k-points): 2 s on 4 vCPUs (Intel Xeon).", "Together these used 67 vCPU-minutes."]}}